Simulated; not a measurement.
{"formula": "MgV2O6", "space_group": "Amm2", "property": "band gap", "method": {"name": "HSE06, without phonons or spin–orbit coupling, but for the values that name the coupling", "program": "dft", "known_error": "In our tests on 25 oxides of early transition metals to which it gave 2 to 4 eV, HSE06 missed the measured gap, mostly an edge of absorption, by 0.4 eV on average, and was usually too wide."}, "notes": ["Coordinates of k are in the reciprocal axes of the conventional cell."], "caution": "The crystal's structure or ground state is in some doubt; see the notes after the results.", "structure": {"cell": {"a": 5.134, "b": 5.42, "c": 9.587}, "sites": [["Mg", "2a", 0, 0, 0], ["V", "2a", 0, 0, 0.3756], ["V", "2b", 0.5, 0, 0.4986], ["O", "2a", 0, 0, 0.205], ["O", "2b", 0.5, 0, 0.6624], ["O", "8f", 0.2426, 0.2228, 0.44]], "relaxed_in": "r²SCAN", "starting_structure": "a calculated one from the Materials Project"}, "values": {"band_gap_eV": 3.66, "gap_type": "indirect, but nearly direct", "valence_top_at": "zone-boundary point k = (0, 0, 1)", "conduction_bottom_at": "Γ", "least_direct_gap_eV": 3.69, "least_direct_gap_at": "Γ", "band_gap_with_spin_orbit_eV": 3.66}, "ground_state": {"method": "r²SCAN", "program": "dft", "energy_above_hull_meV_per_atom": 81, "band_gap_eV": 2.36, "magnetic_order": "none"}, "notes_on_the_results": {"notes": ["Spin–orbit coupling doesn't change the gap in r²SCAN on this structure, and so is taken not to change HSE06's.", "The remaining notes are on the crystal's structure and ground state.", "The crystal lies 81 meV per atom above another structure of this formula, one built by analogy with a form of NiV₂O₆, in space group C2/c.", "Another structure of this formula, a measured one (COD 1522587) in space group C2/m, lies 68 meV per atom below the crystal."]}, "run_times": {"this_property": ["HSE06 single point with band energies (9 atoms, 90 k-points, bands at 7 k-points): 14 s on 16 vCPUs (AMD EPYC).", "r²SCAN+SOC single point with band energies (9 atoms, 72 k-points, with a search for the band edges over many further k-points): 16 s on 16 vCPUs (AMD EPYC).", "Together these used 8.0 vCPU-minutes.", "Of these, the runs added for a study of the band edges with spin–orbit coupling (methods run: r²SCAN+SOC) used 4.3 vCPU-minutes.", "A calculation may also rest on runs that weren't added for it."]}}